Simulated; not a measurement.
{"formula": "Nb4Ga2C", "space_group": "Fd-3m", "property": "optical response and colour of a metal", "method": {"name": "r²SCAN", "program": "dft", "known_error": "In our tests on 21 metals, its reflectance near 633 nm missed the measured one by 4 percentage points in the median, but by 19 to 28 in copper, TiN and AuAl₂, and in an earlier test by 38 in VN."}, "notes": ["The spectrum is that of independent particles, without local fields or spin–orbit coupling. The free electrons' damping isn't calculated, but taken as 0.1 eV. The transitions between bands are smeared by 0.1 eV, and their lifetimes, which would smooth peaks and dips, are left out.", "A reflectance is a flat surface's at normal incidence, and the colour is that of its mirror reflection in daylight. They and ε are means over polarisations. The film is free-standing and has that mean ε, and the sunlight is AM1.5G. The sphere is far smaller than the wavelength, and a value for a range is a mean over photon energy.", "The lowest plasmon is taken as the first energy at which ε₁ rises through zero with an ε₂ under 2, or under 5 if that zero is sharp. The strongest peak of energy loss can lie far higher. Over 8 eV ε₁ often grazes zero, so the plasmon can be many eV wide, and another zero could have counted. Its energy hasn't been tested against measurement."], "values": {"unscreened_plasma_energy_of_free_electrons_eV": 2.56, "lowest_plasmon_eV": 19.49, "interband_onset_eV": null, "reflectance_percent": {"450 nm": 51, "550 nm": 51, "633 nm": 57, "650 nm": 57}, "permittivity_at_633_nm": {"ε1": -0.26, "ε2": 24}, "interband_ε2": {"0.5 eV": 50, "0.75 eV": 47, "1 eV": 45, "1.25 eV": 37, "1.5 eV": 36, "2 eV": 23, "3 eV": 18, "5 eV": 12}, "plasmonic_quality_−ε1/ε2_at_633_nm": 0.01, "colour_CIELAB": {"L*": 78, "a*": 2, "b*": 2, "C*": 3}, "sunlight_absorbed_by_an_opaque_piece_percent": 42, "daylight_through_a_10_nm_film_percent": 22, "absorption_of_a_small_sphere_in_water_um2_per_um3": {"400 to 700 nm": 12, "700 to 1350 nm": 3.8}, "mean_interband_ε2_from_800_to_2500_nm": 43}, "structure": {"origin_choice": 2, "cell": {"a": 11.931}, "sites": [["Nb", "16c", 0, 0, 0], ["Nb", "48f", 0.4315, 0.125, 0.125], ["Ga", "32e", 0.2183, 0.2183, 0.2183], ["C", "16d", 0.5, 0.5, 0.5]], "relaxed_in": "r²SCAN", "starting_structure": "a calculated one from the Alexandria database"}, "ground_state": {"method": "r²SCAN", "program": "dft", "energy_above_hull_meV_per_atom": 54, "magnetic_order": "none"}, "notes_on_the_results": {"notes": ["The mean ε₁ first rises through zero at 0.38 eV, but with an ε₂ of 67 that is too damped to count as a plasmon. The lowest zero that is sharp, or has little loss, is the plasmon at 19.49 eV.", "The mean ε₂ of the transitions between bands is already over 1 at 0.3 eV, the lowest energy that is looked at, so no onset is given. A clear window, in which it stays under 1 just above the plasmon, is looked for only where the plasmon lies under 5 eV.", "The absorption of a small sphere of it in water has no strong, clear peak between 0.5 and 5 eV, but rises to 43 μm² per μm³ by 5 eV. The sphere's plasmon needs ε₁ near −3.5 and a small ε₂."]}, "run_times": {"this_property": ["r²SCAN single point with independent-particle optics (28 atoms, 5×5×5 k-mesh, 374 bands, k·p interpolation between the k-points): 2.7 min on 4 vCPUs (AMD EPYC)."]}}